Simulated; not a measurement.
{"property": "capture of carriers at a defect's level", "host": "wurtzite AlN", "formula": "AlN", "space_group": "P6_3mc", "defect": "an interstitial O", "symbol": "O_i", "level": "(-1/-2)", "method": "Every value is calculated by DFT, and not measured, in our plane-wave PAW DFT code. Each is under its method's name: the screened hybrid HSE06; DD-r²SCAN, which is r²SCAN with a share of 1/ε∞ = 0.236 of unscreened exact exchange; the middle-range hybrid HISS; or plain r²SCAN, whose gap is too narrow. The cell has 160 sites, on r²SCAN's lattice, with one mean-value k-point and smooth cutoffs centred on 510 eV (HSE06 and HISS) and 540 eV (DD-r²SCAN and r²SCAN). Each charge's start came from a search of many sites, shapes and spins in r²SCAN and HSE06. HSE06 relaxed those starts. To find two states that a downhill path joins, one charge's structure is then given the other charge and relaxed. Each method relaxed both states at those spins, and followed each along the line through the minima, with closed shells kept unpolarised. Lower electronic states were searched for at both minima's structures, and not at the other points. The points take a looser SCF tolerance than the default, which moved a test's energy by under 0.2 meV. Where the carrier leaves its orbital on the defect, the difference of the two curves is extended as a straight line. Levels have Kumagai and Oba's correction (Phys. Rev. B 89, 195205), and count from that method's own band edges. The ions beyond the cell are added, as a second vibration that a point charge displaces, to the relaxation energies, Huang–Rhys factors, light, barriers and cross-sections. Cross-sections follow Alkauskas, Yan and Van de Walle (Phys. Rev. B 90, 075202), on each method's anharmonic curves. All take HSE06's electron–phonon coupling with the bands within 26 meV of the edge, uncorrected for the cell's charge, and a point charge's Sommerfeld factor at HSE06's harmonic mean mass. That analysis is by our own code. There is no spin–orbit coupling, dispersion term, vibrational entropy or narrowing of the gap by vibrations.", "lab_check": {"result": "This kind missed most of the marks that were set before it was compared with measurements. Only its levels passed. The figures are HSE06's, mostly for Si, Ge and GaN, and no gate oxide or silicon nitride was checked.", "levels": "Passed in HSE06 and DD-r²SCAN, and missed in the other two. 55 of 57 were found, and missed by 0.13 eV on average (10% of the gap), and by up to 0.67. DD-r²SCAN's missed by 0.13, HISS's by 0.18 and r²SCAN's by 0.28. Differences within a host missed by 0.14 eV, which is 90% of their mean size, though those over 0.2 eV had the right sign in 93% of pairs. The only three in oxides (Ga₂O₃ and ZnO) were all about 0.4 eV too shallow (34 to 71% of their depth). HSE06's gaps of GaN and AlN are 8% too narrow, and the other hybrids' 5 to 16% too wide. Oxides' gaps may be further off.", "relaxation_energies": "Missed. 20 were too large by 0.17 eV on average (53% of the measured mean), as an offset and not a factor, and the other hybrids' were larger still. In GaN about 0.07 eV of that comes from how the measured ones are defined. Changes within a host were good to 28%, and those over 0.1 eV had the right sign in 96% of pairs. Ten phonon energies were 37% too low, largely as they leave out the ions beyond the cell.", "light": "Missed. All 16 energies were too low, by 0.45 eV on average (17%; DD-r²SCAN's missed by 12% and HISS's by 11%) and by up to 1.3 in ZnO, though changes over 0.2 eV within a host all had the right sign. Ten widths in GaN were within 11% on average, but their order was unreliable.", "cross_sections": "Missed badly. 30 of 44 got a value. The 16 that release under three times their relaxation energy were off by a median factor of 10, and by up to 10⁵. The other 14 were off by a median factor of about 6,000, and by up to 10¹⁰ or more, nearly all too low, as were all 7 at attractive centres.", "barriers": "Missed. The cross-sections' own had a value for only 11, which missed by 0.02 eV on average, or as much as their size. Of the 16 classical barriers on the curves, 8 were under 0.1 eV, and the rest were 0.12 to 2.3 eV. So a high barrier or a small cross-section here doesn't show that the real capture is slow."}, "known_error": "A random sample, of 69 levels of 25 defects, was repeated in HSE06 in a cell about twice as large, at one k-point. In gaps over 2 eV the levels moved by 0.3% of the gap on average, the relaxation energies by 1.5% of their mean and the barriers by 5% of theirs. In narrower gaps those were 1.3%, 7% and 27%, the last mostly in a few cases. Cross-sections typically moved under twofold, but at worst by over 10⁵ (in Ge). By the later, fuller set of those repeats, about one in nine distances between the minima, and one in seven Huang–Rhys factors, moved by 10% or more. Searching 26 crossings in all coordinates changed their barriers by about 20% of their mean, and lowered 5 by over 0.1 eV. In a small cell, VASP's HSE06 repeated 172 sums of the two relaxation energies to 0.3% of their mean in the wider gaps, and to 0.5% in the narrower. In one more it ended in another electronic state, and was 55% higher. A barrier that rests on an extended curve is rough. Searching 47 defects again, with three times the random moves, found a state that was over 0.1 eV lower at 5 of their 154 stable charges (3%), all in oxides.", "definitions": "Q is the mass-weighted distance along the straight line from the higher charge's minimum (x = 0) to the lower's (x = 1). A charge's relaxation energy is its energy at the other's structure above its own minimum. Its phonon energy is from the cell's curvature along Q about that minimum, and its Huang–Rhys factor counts the phonons in its relaxation. A barrier on the curves is the least classical energy at which the two states meet, with the carrier at its band's edge. Tunnelling or a crossing off the line can make a real activation energy far lower, and a repulsive centre's field adds to it. Marcus's is (released − λ)²/4λ, for the mean relaxation energy λ, where the two are within twofold. A capture is inverted if it releases more than the final charge's relaxation energy. Light's energies are vertical ones, between the level and that band's edge. They're given where they lie in the gap and both charges keep the carrier on the defect, and don't show that it glows. A width is at half height, for a Gaussian. It takes one vibration along the line for all those in the cell, and so is narrower than they would give wherever soft and stiff ones both take part. A cross-section is for direct capture by many phonons alone, into one final structure, and is the coefficient over √(3kT/m), with the density-of-states mass. It leaves out capture through excited or hydrogen-like states, other vibrations, Auger capture and light, so a real one can be far larger. The carrier is taken to be in its band, though many oxides trap holes by themselves. A host's atom between the sites, with an empty site beside it, has sometimes just swung aside by about 1 Å, with its bonds whole. A small v is a vacancy.", "notes_with_values_in_HSE06_unless_they_name_another_method": ["Some of these results are doubtful; see the notes after them."], "band_gap_eV": {"HSE06": 5.59, "DD-r²SCAN": 6.65, "HISS": 6.62, "r²SCAN": 4.91}, "level_above_valence_band_eV": {"HSE06": 3.05, "DD-r²SCAN": 3.59, "HISS": 3.5, "r²SCAN": 2.59}, "distance_between_the_minima_u½Å": {"HSE06": 3.28, "DD-r²SCAN": 3.53, "HISS": 3.41, "r²SCAN": 3.33}, "longest_move_of_an_atom_Å": {"HSE06": 0.62, "DD-r²SCAN": 0.66, "HISS": 0.64, "r²SCAN": 0.62}, "part_of_each_relaxation_energy_from_ions_beyond_the_cell_eV": 0.2, "states": [{"charge": -1, "net_spin_μB": 1, "structure_in_HSE06": "One O lies between the sites, with 3 Al at 1.73 to 1.96 Å and 1 N at 2.03 Å. Of the host's other atoms, these have drawn together: N–Al from 3.08 to 2.05 Å. Of the host's other atoms, these have drawn apart: Al–N from 1.90 to 3.14 Å.", "relaxation_energy_eV": {"HSE06": 1.53, "DD-r²SCAN": 1.65, "HISS": 1.72, "r²SCAN": 1.42}, "phonon_energy_meV": {"HSE06": 42, "DD-r²SCAN": 43, "HISS": 44, "r²SCAN": 41}, "Huang_Rhys_factor": {"HSE06": 34.0, "DD-r²SCAN": 36.0, "HISS": 36.0, "r²SCAN": 31.0}}, {"charge": -2, "net_spin_μB": 0, "structure_in_HSE06": "One O lies between the sites, with 4 Al at 1.74 to 2.27 Å. Of the host's other atoms, these have drawn together: N–Al from 3.08 to 2.08 Å. Of the host's other atoms, these have drawn apart: Al–N from 1.90 to 2.91 Å.", "relaxation_energy_eV": {"HSE06": 1.8, "DD-r²SCAN": 1.9, "HISS": 1.95, "r²SCAN": 1.72}, "phonon_energy_meV": {"HSE06": 45, "DD-r²SCAN": 47, "HISS": 47, "r²SCAN": 44}, "Huang_Rhys_factor": {"HSE06": 37.0, "DD-r²SCAN": 38.0, "HISS": 39.0, "r²SCAN": 36.0}}], "electron_capture": {"reaction": "O_i(-1) + e⁻ → O_i(-2)", "centre": "repulsive", "energy_released_eV": {"HSE06": 2.55, "DD-r²SCAN": 3.06, "HISS": 3.12, "r²SCAN": 2.32}, "barrier_on_the_curves_eV": {"r²SCAN": 0.07}, "Marcus's_barrier_eV": {"HSE06": 0.12, "DD-r²SCAN": 0.23, "HISS": 0.23, "r²SCAN": 0.09}, "emitted_light_eV": {"HSE06": 0.75, "DD-r²SCAN": 1.15, "HISS": 1.18, "r²SCAN": 0.6}, "its_width_at_0_K_eV": {"DD-r²SCAN": 0.64, "HISS": 0.67}, "absorbed_light_that_frees_the_carrier_eV": {"HSE06": 4.08, "DD-r²SCAN": 4.71, "HISS": 4.84, "r²SCAN": 3.74}, "doubts_on_the_cross_section": "With the coupling at O_i(-1) instead, HSE06 gives 1.7e-19 cm².", "direct_multiphonon_cross_section_at_300_K_cm²": {"HSE06": 3.4e-18, "DD-r²SCAN": 1.6e-19, "HISS": 1.8e-19, "r²SCAN": 7.6e-18}, "its_range_among_the_hybrids_in_decades": 1.3, "in_HSE06": {"coupling_eV_per_u½Å": 0.023, "coupling_taken_at": "O_i(-2)", "Sommerfeld_factor_at_300_K": 0.0077, "coefficient_at_300_K_cm³_per_s": 7.2e-11, "cross_section_cm²": {"150 K": 5.1e-19, "450 K": 9.6e-18}, "its_activation_energy_near_300_K_eV": 0.07}}, "hole_capture": {"reaction": "O_i(-2) + h⁺ → O_i(-1)", "centre": "attractive", "energy_released_eV": {"HSE06": 3.05, "DD-r²SCAN": 3.59, "HISS": 3.5, "r²SCAN": 2.59}, "barrier_on_the_curves_eV": {"DD-r²SCAN": "not found, as too few points count"}, "Marcus's_barrier_eV": {"HSE06": 0.29, "DD-r²SCAN": 0.46, "HISS": 0.38, "r²SCAN": 0.16}, "emitted_light_eV": {"HSE06": 1.51, "DD-r²SCAN": 1.94, "HISS": 1.78, "r²SCAN": 1.17}, "its_width_at_0_K_eV": {"HSE06": 0.49, "DD-r²SCAN": 0.49, "HISS": 0.52, "r²SCAN": 0.46}, "absorbed_light_that_frees_the_carrier_eV": {"HSE06": 4.84, "DD-r²SCAN": 5.5, "HISS": 5.44, "r²SCAN": 4.31}, "doubts_on_the_cross_section": "An attractive centre often captures much faster through its hydrogen-like states.", "direct_multiphonon_cross_section_at_300_K_cm²": {"HSE06": 3e-20, "HISS": 9.3e-22, "r²SCAN": 2.4e-18}, "its_range_among_the_hybrids_in_decades": 1.5, "in_HSE06": {"coupling_eV_per_u½Å": 0.011, "coupling_taken_at": "O_i(-1)", "Sommerfeld_factor_at_300_K": 32.0, "coefficient_at_300_K_cm³_per_s": 2.8e-13, "cross_section_cm²": {"150 K": 3.1e-20, "450 K": 5.1e-20}, "its_activation_energy_near_300_K_eV": 0.02}}, "agreement_between_methods": {"the_level_lies": {"in the gap's upper half": "HSE06, DD-r²SCAN, HISS and r²SCAN"}, "the_lower_barrier_on_the_curves_is": {"the electron's": "HSE06, HISS and r²SCAN"}, "the_electron's_capture_is": {"inverted": "HSE06, DD-r²SCAN, HISS and r²SCAN"}, "the_hole's_capture_is": {"inverted": "HSE06, DD-r²SCAN, HISS and r²SCAN"}, "range_of_λ_among_the_hybrids_as_percent_of_its_mean": 10}, "atoms_in_HSE06": {"orbital_that_takes_the_carrier": "By Löwdin's projections at x = 0.5 and one k-point, which can make like atoms differ, it has 53% on N1 (mostly p), 19% on O1 (mostly p) and 11% on N2 (mostly p), and 2% on the half of the atoms that is furthest from the defect.", "bonds_and_near_distances_that_change_most_Å_from_-1_to_-2": ["Al4–O1 2.549 → 1.926", "Al5–O1 2.567 → 1.944", "O1–N1 2.03 → 2.39", "Al3–O1 1.962 → 2.305", "Al2–O1 1.951 → 2.269", "Al6–N4 1.997 → 2.111", "Al5–N3 1.921 → 2.033"], "columns": "atom | place at x = 0, in Å from the defect's middle | move to x = 1, in Å | moments at x = 0 and 1, in μB | Bader charges likewise", "nearest_atoms": ["O1 | 0.00 0.00 0.00 | -0.43 -0.26 -0.35 | 0.23 0.00 | -1.58 -1.77", "Al1 | 0.73 0.43 -1.51 | -0.01 -0.01 0.04 | 0.01 0.00 | 2.50 2.49", "Al2 | 0.77 -1.23 1.30 | -0.03 -0.03 0.00 | 0.01 0.00 | 2.51 2.50", "Al3 | -0.68 1.30 1.30 | -0.05 0.01 0.01 | 0.01 0.00 | 2.51 2.49", "N1 | 1.07 0.63 1.60 | -0.13 -0.07 -0.18 | 0.52 0.00 | -1.93 -2.45", "Al4 | -0.70 -2.16 -1.15 | 0.02 0.14 0.06 | 0.01 0.00 | 2.49 2.50", "Al5 | -2.24 0.49 -1.16 | 0.14 -0.06 0.06 | 0.01 0.00 | 2.48 2.50", "Al6 | 0.84 0.49 3.64 | 0.03 0.01 -0.13 | 0.03 0.00 | 2.50 2.50", "N2 | 2.51 1.47 3.34 | 0.01 0.01 -0.01 | 0.10 0.00 | -2.41 -2.49", "N3 | -3.83 1.37 -1.78 | 0.05 -0.01 0.03 | 0.00 0.00 | -2.48 -2.47", "N4 | 0.84 0.49 5.64 | 0.01 0.00 -0.01 | 0.00 0.00 | -2.48 -2.47"]}, "curves_in_HSE06": {"columns": "x | Q in u½Å | the cell's energy in eV above its own minimum, of O_i(-1) | of O_i(-2). Brackets mark a point that the curve leaves out, as one charge's electrons are changing their state there or before it, and a dash one that wasn't obtained.", "points": ["-0.93 | -3.04 | 2.599 | (6.659)", "-0.70 | -2.29 | 1.413 | (5.213)", "-0.48 | -1.57 | 0.623 | 3.819", "-0.26 | -0.87 | 0.177 | 2.669", "0.00 | 0.00 | 0.000 | 1.596", "0.17 | 0.55 | 0.058 | 1.100", "0.33 | 1.09 | 0.213 | 0.719", "0.50 | 1.64 | 0.435 | 0.428", "0.67 | 2.19 | 0.699 | 0.209", "0.83 | 2.73 | 0.995 | 0.059", "1.00 | 3.28 | 1.334 | 0.000", "1.27 | 4.15 | 2.069 | 0.234", "1.41 | 4.62 | 2.661 | 0.646", "1.56 | 5.13 | (3.573) | 1.449", "1.71 | 5.61 | – | 2.648"]}, "host_crystal": {"primitive_cell_Å": ["3.1071 0.0000 0.0000", "-1.5536 2.6908 0.0000", "0.0000 0.0000 4.9789"], "supercell_matrix": [[-4, 0, 0], [1, -2, 2], [2, 5, 0]], "nearest_image_Å": 12.4, "means_over_directions_in_r²SCAN": {"optical_permittivity": 4.24, "static_permittivity": 8.23, "mean_longitudinal_optical_phonon_meV": 113}, "masses_of_one_band_and_valley_in_HSE06": {"electron": {"density_of_states": 0.3, "harmonic_mean": 0.3}, "hole": {"density_of_states": 1.6, "harmonic_mean": 0.64}}}, "notes_on_the_results": {"notes_with_values_in_HSE06_unless_they_name_another_method": ["O_i(-1) is never the lowest charge (a negative U), by at least 0.63 eV: 0 and -2 are equal at 3.32 eV from the valence band's edge.", "This O_i(-2) lies 0.37 eV above the lowest that was found at that charge, and so is metastable. The level between the two charges' lowest states is at 2.68 eV from the valence band's edge.", "In HSE06, DD-r²SCAN, HISS and r²SCAN an atom moves by over 0.6 Å, so one straight vibration describes the change only roughly."]}, "run_times": ["HSE06 relaxation and search for lower electronic states in our DFT code, 4 runs (161 atoms): 17 to 34 s each on one H100.", "HSE06 in our DFT code: both charges' relaxations, the points of both curves, and the searches for lower electronic states (161 atoms): 129 s on one H100.", "HSE06 relaxation of the perfect supercell, and band edges in the primitive cell, in our DFT code (160 atoms): 10 s on one H200.", "HSE06 electron–phonon couplings with the band edges in our DFT code (161 atoms): 93 s on one H100.", "DD-r²SCAN in our DFT code: both charges' relaxations, the points of both curves, and the searches for lower electronic states (161 atoms): 164 s on one H100.", "DD-r²SCAN relaxation of the perfect supercell, and band edges in the primitive cell, in our DFT code (160 atoms): 15 s on one H200.", "HISS in our DFT code: both charges' relaxations, the points of both curves, and the searches for lower electronic states (161 atoms): 183 s on one H100.", "HISS relaxation of the perfect supercell, and band edges in the primitive cell, in our DFT code (160 atoms): 26 s on one H200.", "r²SCAN in our DFT code: both charges' relaxations, the points of both curves, and the searches for lower electronic states (161 atoms): 496 s on 32 vCPUs (AMD EPYC 9755).", "r²SCAN relaxation of the perfect supercell, and band edges in the primitive cell, in our DFT code (160 atoms): 20 s on one H200."]}